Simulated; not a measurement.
{"formula": "Na2Ca2F7", "space_group": "P-4m2", "property": "effective masses", "method": {"name": "r²SCAN without spin–orbit coupling or phonons, as the bare bands' conductivity masses, averaged over each edge's carriers at 300 K", "program": "The DFT code and BoltzTraP2 26.3.1", "known_error": "We have no test on magnets or on bands as narrow as its holes', whose masses depend strongly on the functional, and whose real carriers often hop as small polarons."}, "notes": ["A carrier's mass is the harmonic mean over directions.", "The distance to the next band is the least at one k-point, among the states within 0.1 eV of the edge.", "A density-of-states mass is that of one band with both spins which would hold as many carriers.", "The moments are held in their order, which a real crystal may have lost at 300 K. Another order, even of nearly the same energy, can halve or double a heavy mass.", "The remaining notes are on the crystal's structure and ground state.", "Where the moments lie on non-metals, the gap in r²SCAN can be far narrower than a hybrid functional's.", "r²SCAN can choose the wrong magnetic order, or give one to a crystal that really has none."], "caution": "Some of these results are doubtful; see the notes after them.", "structure": {"cell": {"a": 3.955, "c": 9.609}, "sites": [["Na", "2g", 0, 0.5, 0.3757], ["Ca", "2g", 0, 0.5, 0.8599], ["F", "1a", 0, 0, 0], ["F", "1b", 0.5, 0.5, 0], ["F", "1c", 0.5, 0.5, 0.5], ["F", "2e", 0, 0, 0.2782], ["F", "2f", 0.5, 0.5, 0.2692]], "relaxed_in": "r²SCAN", "starting_structure": "a calculated one from the Alexandria database"}, "values": {"electron_mass_mₑ": 1.7, "electron_masses_by_direction_mₑ": {"in the ab plane": 30, "along c": 0.59}, "electron_density_of_states_mass_mₑ": 3.3, "effective_density_of_conduction_states_at_300_K_per_cm3": 1.5e+20, "conduction_bottom_at": "Z", "distance_to_the_next_conduction_band_of_its_spin_eV": "over 5", "distance_to_the_conduction_bottom_of_the_other_spin_eV": "over 5", "hole_mass_mₑ": 15, "hole_masses_by_direction_mₑ": {"in the ab plane": 26, "along c": 7.8}, "hole_density_of_states_mass_mₑ": 13, "effective_density_of_valence_states_at_300_K_per_cm3": 1.2e+21, "valence_top_at": "Z", "distance_to_the_next_valence_band_of_its_spin_eV": 0.0, "distance_to_the_valence_top_of_the_other_spin_eV": 0.02}, "ground_state": {"method": "r²SCAN", "program": "dft", "energy_above_hull_meV_per_atom": 62, "magnetic_order": "ferromagnetic", "kind_of_order_is_decided_in_this_method": false}, "notes_on_the_results": {"notes": ["Electrons, whose edge lies at Z: 29.8 mₑ in the ab plane and 0.59 along c, with a harmonic mean of 1.69. Their density-of-states mass, that of one band with both spins which would hold as many carriers as all their valleys do, is 3.26 mₑ. At the edge's own wavevector, the next band of its spin lies 6.61 eV higher. Among the states within 0.1 eV of the edge, that vertical distance falls to about 6.43 eV. The other spin's edge lies about 6.31 eV higher.", "The gap of these bands, 0.72 eV, is well under HSE06's, 1.79, so their edges may be other states than the real ones, or have other shapes.", "The remaining notes are on the crystal's structure and ground state.", "The magnetic order is undecided, since the lowest states are too close to rank with confidence.", "The gap depends on the order: in r²SCAN and on the same k-points, another state, with opposed spins and no net moment, has a gap that is 0.06 eV wider."]}, "run_times": {"this_property": ["r²SCAN single point with band energies, 6 runs (11 atoms, 256 k-points, spin-polarised): from 11 s (bands at 49 k-points) to 40 s (bands at 249 k-points) on 16 vCPUs (Intel Xeon), summing to 2.5 min.", "BoltzTraP2, band interpolation and Boltzmann transport (11 atoms, 12 bands, 580 irreducible k-points): 25 s on 4 vCPUs (AMD EPYC).", "Together these used 42 vCPU-minutes."]}}